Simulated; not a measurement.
{"formula": "Zr2N2Se", "space_group": "P-3m1", "property": "Bader charges", "method": {"name": "r²SCAN, with Bader's analysis of the density", "program": "our DFT code", "known_error": "In our tests on over 100 crystals, our DFT code's and VASP's mean charges of an element differed by 0.01 e in the median, and by about 0.3 e at most, in perchlorates, where our DFT code's match a calculation with all the electrons."}, "notes": ["A Bader charge is not an oxidation state: in a salt it's usually smaller, and in an alloy it also counts how the atoms share the space.", "Our own script averages the atoms' charges, and gives any maximum of the density on a bond between two like atoms of a non-metal or metalloid to those atoms."], "caution": "The crystal's structure or ground state is in some doubt; see the notes after the results.", "structure": {"cell": {"a": 3.649, "c": 6.657}, "sites": [["Zr", "2d", "1/3", "2/3", 0.3045], ["N", "2d", "1/3", "2/3", 0.6306], ["Se", "1a", 0, 0, 0]], "relaxed_in": "r²SCAN", "starting_structure": "a calculated one from the Materials Project"}, "values": {"mean_charges_e": {"Zr": 2.31, "N": -1.69, "Se": -1.22}, "mean_basin_volumes_Å3": {"Zr": 11.6, "N": 13.6, "Se": 26.4}}, "ground_state": {"method": "r²SCAN", "program": "our DFT code", "energy_above_hull_meV_per_atom": 13, "magnetic_order": "none"}, "notes_on_the_results": {"notes": ["The remaining notes are on the crystal's structure and ground state.", "The crystal lies 13 meV per atom above another structure of this formula, one from the Materials Project in space group P6_3/mmc.", "At its size, the gap in r²SCAN is typically 20 to 40% too narrow, by our tests, and can be under half the real one."]}, "run_times": {"this_property": ["Our DFT code, r²SCAN single point with Bader charges (5 atoms, 576 k-points): 6 s on 4 vCPUs (AMD EPYC)."]}}